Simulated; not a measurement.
{"step": "Al(CH3CH(CH2)CH3)3Cl* + Ti(CH3)Cl2* → Al(CH3CH(CH2)CH3)2Cl* + Ti(CH3CH(CH2)CH3)(CH3)Cl2*", "abbreviations": {"CH3CH(CH2)CH3": "isobutyl, C4H9"}, "face": "Al₃Ti(110)", "about": "Part of a network of reactions for the thermal atomic layer deposition of Al3Ti on itself. The slab was cut from the crystal at rev-vdW-DF2's lattice (a = 3.833, c = 8.610 Å), and is 8.1 Å thick, with its lowest 57% of atoms held and Al outermost. In rev-vdW-DF2 it had the lowest surface energy of 23 endings of 9 low-index faces that aren't polar, each in its smallest cell, at chemical potentials midway between those of the film's equilibria with its two neighbouring solids. In rev-vdW-DF2's tests of this slab with Cl, CO and an adatom, a finer k-mesh than the energies' moved an energy of adsorption by up to 0.03 eV (1.9%), a wider cell (where the site was the same) by 0.007 eV (0.5%), and more held layers by 0.07 eV (4.5%), where the percentages are of those energies' mean size.", "method": "Plane-wave PAW DFT in our DFT code. rev-vdW-DF2 made the structures and vibrations, from starts that learned potentials proposed, and r²SCAN+rVV10, optB88-vdW and RPBE are single points on those structures. optB88-vdW is close kin to rev-vdW-DF2, so their agreement shows little, and RPBE has no dispersion, so it binds large fragments too weakly. A star marks what is adsorbed. Each fragment is alone in its cell on a clean face, where a film that grows is crowded and rough. Energies are electronic, with no zero-point energy unless they say so. The slab is Al88Ti24, with its lowest 64 atoms held, in a cell of 1.87 nm² by 30 Å, with a dipole correction. Its k-mesh is 2×2 shifted for structures and 2×2 shifted for energies, which are extrapolated from a Gaussian smearing of 0.2 eV. Each energy had a search for lower electronic states. rev-vdW-DF2's also tested for a magnet, and the other methods have spin only where it found one. Wavenumbers are with the slab held still, so by the reduced mass the stretch of a bond to one of its atoms is too low, by up to about half where that atom is much the lighter. Reactants and products are each at their lowest found, and apart, from runs that aren't among those timed here. Atoms count as bonded within 1.22 times the sum of their covalent radii plus 0.1 Å, and hollows of different stacking aren't told apart.", "search": "The learned potential PET-MAD began 18 scans and 40 guesses with the bonds half made, and refined the lowest, which it also tried at 24 other places. Another learned potential climbed from 32 copies of the lowest tops. DFT tried 4 of the lowest paths, and a lower one may exist. Moves between sites and conformers are taken to be faster than the step. One calculator jumped between all these structures, which is the likely cause of any warning on its trajectory's energy.", "known_errors": ["Against 15 barriers of small molecules on Ru, Rh, Ir and NiAl, derived from measurements (three are those of functionals that match molecular beams, one of them RPBE), the mean absolute error was 0.41 eV (46% of the mean size) in rev-vdW-DF2, 0.50 (55%) in r²SCAN+rVV10, 0.35 (39%) in optB88-vdW and 0.16 (18%) in RPBE. On average rev-vdW-DF2 put the 7 from the gas 0.56 eV (77%) too low, the 5 splittings on the surface 0.29 eV (31%) too low and the 3 recombinations 0.28 eV (22%) too high. In rev-vdW-DF2, 29 differences between them of over 0.2 eV (0.87 on average) were 58% off, and 86% had the right sign. So rev-vdW-DF2 missed our pass mark (0.2 eV and 25%, with differences under 50% off and 85% right in sign). RPBE met it. Trends between faces are barely tested. No measured case had a halogen, a precursor or a large ligand, or was on Mo or a silicide.", "In all 26 whole reactions that were checked against tabulated enthalpies (of metal halides, carbonyls and RuO₄), all four methods put the way from the gaseous precursor to the film too far uphill, by a mean 1.6 to 1.9 eV a molecule (47% to 57% of the mean size). Their spread doesn't show this error, and how it's shared among the steps is unknown.", "A random 162 steps were searched again on PET-MAD alone, about three times as hard and from another seed. In rev-vdW-DF2 its top was over 0.1 eV lower (about 14% of a typical barrier) in 24, and that much higher in 11. Only 10 of the lower ones were converged saddles that lead to the products, and those were at most 0.5 eV lower.", "As a test of the program alone, VASP made r²SCAN+rVV10 single points on the same structures for 1099 steps of smaller fragments without spin. Its barriers differed from our DFT code's by a mean 0.004 eV (0.6% of their mean size), and by at most 0.03."], "outcome": "The top is a saddle that was converged on DFT's forces, with a negative curvature along its mode. DFT relaxations from its two sides gave the structures before and after it. Those could stop at 0.05 eV/Å, so either may be a shelf and no true minimum.", "top_above_the_reactants_eV": {"rev-vdW-DF2": 0.94, "r²SCAN+rVV10": 1.06, "optB88-vdW": 0.94, "RPBE": 1.43, "range": "0.49 eV, 45% of their mean size (0.12 eV without RPBE)"}, "reaction_energy_eV": {"rev-vdW-DF2": -0.6, "r²SCAN+rVV10": -0.61, "optB88-vdW": -0.42, "RPBE": -0.12, "range": "0.49 eV, 112% of their mean size (0.19 eV without RPBE)", "signs": "agree"}, "rates": {"about": "By transition-state theory, at kT/h over the highest in free energy of the top and the two sides, with no tunnelling, diffusion or count of equivalent paths. Where two fragments meet, a constant is per site, and is to be multiplied by both coverages. The adsorbate's atoms vibrate harmonically on a rigid slab, with imaginary modes and those under 50 cm⁻¹ raised to that, which understates the entropy of what is loosely bound.", "°C": [200, 300, 400], "forward": {"rev-vdW-DF2_zero_point_change_to_the_top_eV": 0.04, "rev-vdW-DF2_prefactor_over_the_top_at_300_°C_per_s": "2.6e+11", "log10_rate_constant_per_s": {"rev-vdW-DF2": [0.9, 2.8, 4.0], "r²SCAN+rVV10": [-0.3, 1.8, 3.2], "optB88-vdW": [0.9, 2.8, 4.0], "RPBE": [-4.2, -1.5, 0.4], "range": [5.1, 4.3, 3.6], "range_without_RPBE": [1.2, 1.0, 0.8]}}, "backward": {"rev-vdW-DF2_zero_point_change_to_the_top_eV": 0.02, "rev-vdW-DF2_prefactor_over_the_top_at_300_°C_per_s": "2.3e+12", "log10_rate_constant_per_s": {"rev-vdW-DF2": [-4.3, -1.4, 0.6], "r²SCAN+rVV10": [-5.6, -2.5, -0.3], "optB88-vdW": [-2.4, 0.2, 2.0], "RPBE": [-4.3, -1.4, 0.6], "range": [3.2, 2.7, 2.3], "range_without_RPBE": [3.2, 2.7, 2.3]}}}, "in_rev-vdW-DF2": {"apart": {"Al(CH3CH(CH2)CH3)3Cl*": "Cl to 1 Al", "Ti(CH3)Cl2*": "Ti to 4 Al and 1 Ti; C to 1 Al; Cl to 1 Al (×2)", "Al(CH3CH(CH2)CH3)2Cl*": "Al to 3 Al and 1 Ti; C to 1 Al; Cl to 1 Al", "Ti(CH3CH(CH2)CH3)(CH3)Cl2*": "Ti to 4 Al and 1 Ti; C to 1 Al (×2); Cl to 1 Al (×2)"}, "along_the_path": {"before": {"eV_against_the_top_on_the_structures_mesh": -0.28, "parting_Al1–C2_Å": 2.05, "forming_C2–Ti42_Å": 2.97, "bonded": "Cl to 1 Al (×3); Ti to 4 Al and 1 Ti; C to 1 Al"}, "top": {"eV_against_the_top_on_the_structures_mesh": 0.0, "parting_Al1–C2_Å": 2.37, "forming_C2–Ti42_Å": 2.38, "bonded": "Cl to 1 Al (×3); Ti to 4 Al and 1 Ti; C to 1 Al"}, "after": {"eV_against_the_top_on_the_structures_mesh": -0.65, "parting_Al1–C2_Å": 4.81, "forming_C2–Ti42_Å": 2.49, "bonded": "C to 1 Al (×2); Cl to 1 Al (×3); Ti to 4 Al and 1 Ti"}}, "at_the_top": {"bonds_to_the_slab_Å": {"Cl41–Al(s)": [2.68], "Ti42–Al(s)": [2.75, 2.96, 3.21, 3.23], "Ti42–Ti(s)": [2.85], "C43–Al(s)": [2.09], "Cl47–Al(s)": [2.37], "Cl48–Al(s)": [2.37]}, "own_bonds_Å": {"Al1–C2": 2.37, "C2–C5": 1.54, "C5–C7": 1.53, "C5–C11": 1.53, "Al1–C15": 1.99, "C15–C18": 1.54, "C18–C20": 1.53, "C18–C24": 1.53, "Al1–C28": 1.98, "C28–C31": 1.54, "C31–C33": 1.53, "C31–C37": 1.53, "Al1–Cl41": 2.26, "C2–Ti42": 2.38, "Ti42–C43": 2.46, "Ti42–Cl47": 2.44, "Ti42–Cl48": 2.46}, "bader_charge_e": -1.7, "bader_charges_e": {"Al1": 2.24, "C2": -0.63, "C5": 0.09, "C7": 0.01, "C11": 0.02, "C15": -0.66, "C18": 0.08, "C20": 0.01, "C24": 0.01, "C28": -0.67, "C31": 0.09, "C33": 0.03, "C37": 0.02, "Cl41": -0.85, "Ti42": 1.25, "C43": -0.72, "Cl47": -0.75, "Cl48": -0.77}, "work_function_eV": {"clean": 4.31, "with_it": 4.32}, "d_band_centre_of_the_bonded_atoms_when_clean_eV": 1.23, "largest_move_of_a_slab_atom_Å": 0.16, "wavenumbers_cm-1": "174i 28 35 41 44 54 56 64 69 73 79 90 107 114 117 122 129 138 147 155 163 171 176 186 190 197 207 216 228 241 242 248 260 269 274 283 291 303 319 350 363 374 379 382 393 398 413 416 423 451 530 579 590 620 639 663 671 739 795 800 813 890 893 898 913 931 937 938 940 943 952 994 1003 1050 1056 1088 1143 1145 1146 1157 1159 1167 1185 1187 1208 1279 1286 1295 1298 1305 1312 1332 1340 1344 1347 1352 1361 1366 1374 1379 1393 1408 1427 1430 1433 1435 1438 1440 1445 1450 1452 1453 1453 1456 2812 2853 2869 2873 2882 2882 2906 2907 2916 2920 2923 2926 2928 2931 2940 2966 2968 2975 2984 2986 2988 2989 2991 2994 2994 3000 3001 3007 3012 3015", "structure_Å": "Al1 0.00 0.00 3.83; C2 1.75 1.33 2.94; H3 1.07 1.13 2.10; H4 2.11 0.48 3.54; C5 1.63 2.70 3.62; H6 2.10 3.45 2.96; C7 0.19 3.22 3.81; H8 0.22 4.27 4.15; H9 -0.36 2.64 4.57; H10 -0.37 3.19 2.87; C11 2.37 2.73 4.96; H12 2.40 3.76 5.37; H13 3.41 2.37 4.89; H14 1.86 2.10 5.70; C15 -1.86 0.64 3.55; H16 -2.14 1.19 4.47; H17 -1.93 1.40 2.74; C18 -2.91 -0.45 3.30; H19 -2.70 -0.89 2.30; C20 -4.32 0.14 3.26; H21 -4.59 0.58 4.23; H22 -4.40 0.94 2.50; H23 -5.08 -0.63 3.03; C24 -2.85 -1.59 4.32; H25 -1.88 -2.11 4.29; H26 -3.64 -2.33 4.14; H27 -2.99 -1.19 5.34; C28 0.56 -0.46 5.67; H29 -0.22 -1.13 6.08; H30 0.44 0.49 6.24; C31 1.95 -1.06 5.96; H32 2.71 -0.54 5.34; C33 2.35 -0.85 7.42; H34 2.38 0.21 7.68; H35 1.62 -1.34 8.09; H36 3.34 -1.29 7.63; C37 1.99 -2.55 5.60; H38 1.73 -2.72 4.54; H39 1.27 -3.10 6.22; H40 2.99 -2.97 5.77; Cl41 0.35 -1.63 2.30; Ti42 3.68 0.80 1.65; C43 4.35 3.11 2.16; H44 5.43 3.34 2.16; H45 4.19 2.46 3.04; H46 3.80 4.03 2.39; Cl47 6.02 0.64 2.31; Cl48 3.67 -1.53 2.45; Al(s) 1.15 -0.41 0.05; Ti(s) 3.63 0.50 -1.18; Al(s) 6.10 1.25 0.02; Al(s) 3.92 3.07 0.12; Al(s) 3.41 -2.02 0.14"}}, "notes": ["Whatever has over nine atoms other than H is in a wider cell than the rest. Each energy is taken against its own cell's clean slab."], "doubts": ["Some of these results are doubtful; see the notes after them."], "notes_on_the_results": {"doubts": ["Ti(CH3)Cl2* has a moment in r²SCAN+rVV10 that differs from rev-vdW-DF2's by over 2 μB, so that energy may include the slab's own magnetism."]}, "run_times": ["a search for a fragment's poses with the learned potential PET-MAD (153 atoms): 1,207 s on 16 vCPUs (AMD EPYC).", "a search for a step's saddles with the learned potential PET-MAD (160 atoms): 2,857 s on 16 vCPUs (Intel Xeon).", "rev-vdW-DF2 search for a saddle and its ends in our DFT code, with the learned potential PET-MAD choosing the steps, 2 runs (160 atoms): 1,744 to 12,970 s each on 16 vCPUs (Intel Xeon).", "rev-vdW-DF2 relaxation of a slab in our DFT code (112 atoms): 39 s on 16 vCPUs (AMD EPYC).", "rev-vdW-DF2 single point on a slab in our DFT code, with a search for lower electronic states, 3 runs (112 to 160 atoms): 28 to 546 s each on 16 vCPUs (AMD EPYC).", "r²SCAN+rVV10 single point on a slab in our DFT code, with a search for lower electronic states, 2 runs (112 to 160 atoms): 76 to 212 s each on 16 vCPUs (AMD EPYC).", "optB88-vdW single point on a slab in our DFT code, with a search for lower electronic states, 2 runs (112 to 160 atoms): 32 to 124 s each on 16 vCPUs (AMD EPYC, Intel Xeon).", "RPBE single point on a slab in our DFT code, with a search for lower electronic states, 2 runs (112 to 160 atoms): 31 to 88 s each on 16 vCPUs (AMD EPYC).", "searches for saddles and their ends with a learned potential, and not DFT (160 atoms): 45 s on one shared H100.", "rev-vdW-DF2 force constants of an adsorbate by finite differences in our DFT code, 8 runs (160 atoms): 882 to 4,163 s each on 16 vCPUs (AMD EPYC, Intel Xeon)."]}